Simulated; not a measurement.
{"step": "SiHF* → SiF* + H*", "face": "Ti₅Si₃(0001)", "about": "Part of a network of reactions for the thermal atomic layer deposition of Ti5Si3 on itself. The slab was cut from the crystal at rev-vdW-DF2's lattice (a = 7.444, c = 5.105 Å), and is 7.7 Å thick, with its lowest 53% of atoms held and Si and Ti outermost. In rev-vdW-DF2 it had the lowest surface energy of 13 endings of 3 low-index faces that aren't polar, each in its smallest cell, at chemical potentials midway between those of the film's equilibria with its two neighbouring solids. It's a magnet in rev-vdW-DF2, with up to 0.3 μB on an atom, and the learned potentials that proposed its structures take no spin. In rev-vdW-DF2's tests of this slab with Cl, CO and an adatom, a finer k-mesh than the energies' moved an energy of adsorption by up to 0.005 eV (0.2%), and more held layers by 0.08 eV (3.8%), where the percentages are of those energies' mean size. The moments lie in the slab's held underside, and the calculated crystal has none. They vary by a few μB a cell with the method and the k-mesh, at little cost in energy. r²SCAN+rVV10 would make the clean slab a stronger magnet, and 10 meV an atom lower than without spin, but that state isn't used.", "method": "Plane-wave PAW DFT in our DFT code. rev-vdW-DF2 made the structures and vibrations, from starts that learned potentials proposed, and r²SCAN+rVV10, optB88-vdW and RPBE are single points on those structures. optB88-vdW is close kin to rev-vdW-DF2, so their agreement shows little, and RPBE has no dispersion, so it binds large fragments too weakly. A star marks what is adsorbed. Each fragment is alone in its cell on a clean face, where a film that grows is crowded and rough. Energies are electronic, with no zero-point energy unless they say so. The slab is Ti54Si36, with its lowest 48 atoms held, in a cell of 1.44 nm² by 25 Å, with a dipole correction. Its k-mesh is 2×2 shifted for structures and 3×3 shifted for energies, which are extrapolated from a Gaussian smearing of 0.2 eV. Each energy had a search for lower electronic states. rev-vdW-DF2's also tested for a magnet, and the other methods have spin only where it found one. Wavenumbers are with the slab held still, so by the reduced mass the stretch of a bond to one of its atoms is too low, by up to about half where that atom is much the lighter. Reactants and products are each at their lowest found, and apart, from runs that aren't among those timed here. Atoms count as bonded within 1.22 times the sum of their covalent radii plus 0.1 Å, and hollows of different stacking aren't told apart.", "search": "The learned potential PET-MAD began 18 scans and 40 guesses with the bonds half made, and refined the lowest, which it also tried at 24 other places. Another learned potential climbed from 32 copies of the lowest tops. DFT tried 4 of the lowest paths, and a lower one may exist. Moves between sites and conformers are taken to be faster than the step. One calculator jumped between all these structures, which is the likely cause of any warning on its trajectory's energy.", "known_errors": ["Against 15 barriers of small molecules on Ru, Rh, Ir and NiAl, derived from measurements (three are those of functionals that match molecular beams, one of them RPBE), the mean absolute error was 0.41 eV (46% of the mean size) in rev-vdW-DF2, 0.50 (55%) in r²SCAN+rVV10, 0.35 (39%) in optB88-vdW and 0.16 (18%) in RPBE. On average rev-vdW-DF2 put the 7 from the gas 0.56 eV (77%) too low, the 5 splittings on the surface 0.29 eV (31%) too low and the 3 recombinations 0.28 eV (22%) too high. In rev-vdW-DF2, 29 differences between them of over 0.2 eV (0.87 on average) were 58% off, and 86% had the right sign. So rev-vdW-DF2 missed our pass mark (0.2 eV and 25%, with differences under 50% off and 85% right in sign). RPBE met it. Trends between faces are barely tested. No measured case had a halogen, a precursor or a large ligand, or was on Mo or a silicide.", "A random 162 steps were searched again on PET-MAD alone, about three times as hard and from another seed. In rev-vdW-DF2 its top was over 0.1 eV lower (about 14% of a typical barrier) in 24, and that much higher in 11. Only 10 of the lower ones were converged saddles that lead to the products, and those were at most 0.5 eV lower.", "As a test of the program alone, VASP made r²SCAN+rVV10 single points on the same structures for 1099 steps of smaller fragments without spin. Its barriers differed from our DFT code's by a mean 0.004 eV (0.6% of their mean size), and by at most 0.03."], "outcome": "The top is a saddle that was converged on DFT's forces, with a negative curvature along its mode. DFT relaxations from its two sides gave the structures before and after it. Those could stop at 0.05 eV/Å, so either may be a shelf and no true minimum.", "top_above_the_reactants_eV": {"rev-vdW-DF2": 0.72, "r²SCAN+rVV10": 0.81, "optB88-vdW": 0.77, "RPBE": 0.81, "range": "0.09 eV, 12% of their mean size (0.09 eV without RPBE)"}, "reaction_energy_eV": {"rev-vdW-DF2": -0.6, "r²SCAN+rVV10": -0.66, "optB88-vdW": -0.56, "RPBE": -0.67, "range": "0.11 eV, 18% of their mean size (0.10 eV without RPBE)", "signs": "agree"}, "rates": {"about": "By transition-state theory, at kT/h over the highest in free energy of the top and the two sides, with no tunnelling, diffusion or count of equivalent paths. Where two fragments meet, a constant is per site, and is to be multiplied by both coverages. The adsorbate's atoms vibrate harmonically on a rigid slab, with imaginary modes and those under 50 cm⁻¹ raised to that, which understates the entropy of what is loosely bound.", "°C": [200, 300, 400], "forward": {"rev-vdW-DF2_zero_point_change_to_the_top_eV": -0.04, "rev-vdW-DF2_prefactor_over_the_top_at_300_°C_per_s": "6.4e+12", "log10_rate_constant_per_s": {"rev-vdW-DF2": [5.5, 6.8, 7.7], "r²SCAN+rVV10": [4.6, 6.0, 7.1], "optB88-vdW": [5.0, 6.4, 7.3], "RPBE": [4.6, 6.1, 7.1], "range": [0.9, 0.8, 0.6], "range_without_RPBE": [0.9, 0.8, 0.6]}}, "backward": {"rev-vdW-DF2_zero_point_change_to_the_top_eV": -0.03, "rev-vdW-DF2_prefactor_over_the_top_at_300_°C_per_s": "2.3e+12", "log10_rate_constant_per_s": {"rev-vdW-DF2": [-1.3, 1.1, 2.8], "r²SCAN+rVV10": [-3.0, -0.3, 1.6], "optB88-vdW": [-1.5, 1.0, 2.7], "RPBE": [-3.0, -0.3, 1.6], "range": [1.7, 1.4, 1.2], "range_without_RPBE": [1.7, 1.4, 1.2]}}}, "in_rev-vdW-DF2": {"apart": {"SiHF*": "F to 1 Ti; Si to 3 Ti; H to 1 Ti", "SiF*": "Si to 1 Si and 3 Ti", "H*": "H to 3 Ti"}, "along_the_path": {"before": {"eV_against_the_top_on_the_structures_mesh": -0.7, "parting_Si2–H3_Å": 1.58, "bonded": "F to 1 Ti; Si to 3 Ti; H to 1 Ti"}, "top": {"eV_against_the_top_on_the_structures_mesh": 0.0, "parting_Si2–H3_Å": 2.24, "bonded": "F to 1 Ti; Si to 3 Ti; H to 1 Si and 2 Ti"}, "after": {"eV_against_the_top_on_the_structures_mesh": -0.03, "parting_Si2–H3_Å": 2.52, "bonded": "F to 1 Ti; Si to 1 Si and 3 Ti; H to 1 Si and 2 Ti"}}, "at_the_top": {"bonds_to_the_slab_Å": {"F1–Ti(s)": [2.19], "Si2–Ti(s)": [2.42, 2.6, 2.83], "H3–Si(s)": [1.75], "H3–Ti(s)": [1.88, 2.06]}, "own_bonds_Å": {"F1–Si2": 1.74}, "bader_charge_e": -1.27, "bader_charges_e": {"F1": -0.86, "Si2": 0.17, "H3": -0.59}, "work_function_eV": {"clean": 4.54, "with_it": 4.63}, "d_band_centre_of_the_bonded_atoms_when_clean_eV": 0.95, "moment_of_the_cell_μB": {"clean": 2.07, "with_it": 1.87}, "largest_move_of_a_slab_atom_Å": 0.25, "wavenumbers_cm-1": "61i 146 166 232 243 590 635 844 1309", "structure_Å": "F1 0.00 0.00 2.07; Si2 -0.33 1.66 1.67; H3 1.65 0.99 0.88; Ti(s) 0.26 -0.16 -0.10; Ti(s) -1.46 2.72 -0.18; Ti(s) 1.63 2.56 -0.16; Si(s) 2.82 0.24 -0.19"}}, "doubts": ["Some of these results are doubtful; see the notes after them."], "notes_on_the_results": {"doubts": ["SiHF* has no spin in r²SCAN+rVV10, which would make the slab a stronger magnet. Its energy includes rev-vdW-DF2's change with spin less the clean slab's, of -0.01 eV.", "SiHF* had the program's warning on its electronic state: unconfirmed state.", "SiF* has no spin in r²SCAN+rVV10, which would make the slab a stronger magnet. Its energy includes rev-vdW-DF2's change with spin less the clean slab's, of -0.02 eV.", "SiF* had the program's warning on its electronic state: unconfirmed state.", "H* has no spin in r²SCAN+rVV10, which would make the slab a stronger magnet. Its energy includes rev-vdW-DF2's change with spin less the clean slab's, of -0.03 eV.", "H* had the program's warning on its electronic state: changed order, unconfirmed state.", "The top has no spin in r²SCAN+rVV10, which would make the slab a stronger magnet. Its energy includes rev-vdW-DF2's change with spin less the clean slab's, of -0.01 eV.", "The top had the program's warning on its electronic state: unconfirmed state."]}, "run_times": ["a search for a fragment's poses with the learned potential PET-MAD (93 atoms): 298 s on 16 vCPUs (Intel Xeon).", "a search for a step's saddles with the learned potential PET-MAD (93 atoms): 1,064 s on 16 vCPUs (Intel Xeon).", "rev-vdW-DF2 search for a saddle and its ends in our DFT code, with the learned potential PET-MAD choosing the steps, 2 runs (93 atoms): 2,429 to 3,810 s each on 16 vCPUs (AMD EPYC, Intel Xeon).", "rev-vdW-DF2 relaxation of a slab in our DFT code (90 atoms): 360 s on 16 vCPUs (AMD EPYC).", "rev-vdW-DF2 single point on a slab in our DFT code, with a search for lower electronic states, 5 runs (90 to 93 atoms): 38 to 9,352 s each on 16 vCPUs (AMD EPYC, Intel Xeon).", "r²SCAN+rVV10 single point on a slab in our DFT code, with a search for lower electronic states, 2 runs (90 to 93 atoms): 334 to 415 s each on 16 vCPUs (Intel Xeon).", "optB88-vdW single point on a slab in our DFT code, with a search for lower electronic states, 2 runs (90 to 93 atoms): 889 to 3,111 s each on 16 vCPUs (AMD EPYC, Intel Xeon).", "RPBE single point on a slab in our DFT code, with a search for lower electronic states, 2 runs (90 to 93 atoms): 1,036 to 1,175 s each on 16 vCPUs (AMD EPYC).", "searches for saddles and their ends with a learned potential, and not DFT (93 atoms): 16 s on one shared H100.", "rev-vdW-DF2 force constants of an adsorbate by finite differences in our DFT code (93 atoms): 2,501 s on 16 vCPUs (Intel Xeon)."]}